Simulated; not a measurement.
{"formula": "LaN", "space_group": "Fm-3m", "property": "spin–orbit splittings at the band edges", "method": {"name": "r²SCAN with spin–orbit coupling", "program": "dft", "known_error": "In our tests on 11 semiconductors with no atom heavier than tellurium, r²SCAN's split-off energies were typically 5% under the measured ones (in Carrier and Wei, arXiv:cond-mat/0403409), while its gaps are usually too narrow, and its spin splittings have had only one test against measurement (Sakano et al., arXiv:1205.3005)."}, "notes": ["The bands, and so the gap, were made self-consistent with spin–orbit coupling, with no atom moved.", "The crystal has an inversion, which with time reversal keeps every level twofold, so no band's spins are split."], "caution": "Some of these results are doubtful; see the notes after them.", "values": {"r²SCAN_gap_without_the_coupling_eV": 0.2, "r²SCAN_gap_with_the_coupling_eV": 0.12, "valence_top_at": "X", "conduction_bottom_at": "X", "valence_spin_splitting_meV": 0, "valence_spin_splitting_coefficient_α_eV_Å": 0, "conduction_spin_splitting_meV": 0, "conduction_spin_splitting_coefficient_α_eV_Å": 0}, "structure": {"cell": {"a": 5.305}, "sites": [["La", "4a", 0, 0, 0], ["N", "4b", 0.5, 0.5, 0.5]], "relaxed_in": "r²SCAN", "starting_structure": "a measured one from the Crystallography Open Database"}, "ground_state": {"method": "r²SCAN", "program": "dft", "energy_above_hull_meV_per_atom": 0, "magnetic_order": "none"}, "notes_on_the_results": {"notes": ["In so narrow a gap the coupling may have inverted the bands, which this calculation doesn't check.", "Without the coupling, the valence edge at X has three levels within 193 meV. With it, the second pair of levels there lies 192 meV lower than the first, and the third 459 meV lower. The closest fit to one threefold level has a split-off energy of 331 meV. That doesn't count as a value, since the coupling may have carried them past the other edge.", "Without the coupling, the conduction edge isn't a threefold level that lies clear of the other bands, so it gets no split-off energy.", "The remaining notes are on the crystal's structure and ground state.", "Learned potentials relaxed some other structures of this formula and put them higher, and DFT didn't calculate them, so one may still be lower.", "In r²SCAN, a gap as narrow as this crystal's is often half the real one, or less."]}, "run_times": {"this_property": ["r²SCAN+SOC single point with band energies (2 atoms, 7×7×7 k-mesh, with a search for the band edges): 6 s on 4 vCPUs (AMD EPYC)."]}}